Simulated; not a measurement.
{"formula": "Na2NdBiTe4", "space_group": "P2/m", "property": "relaxed structure and formation energy", "method": {"name": "r²SCAN+rVV10", "program": "our DFT code"}, "notes": ["A learned potential took the relaxation's first steps, and DFT finished it. No distortion of lower symmetry was looked for, except any that an order of spins or orbitals brings, so the crystal may be unstable against one.", "The values with spin–orbit coupling rest on a further run, with no atom moved. All the others leave it out. In our tests on four compounds of Pb, formation energies lay 0.12 eV per atom below measured enthalpies on average without the coupling, and 0.03 below with it.", "The hull is built from a list of measured and predicted phases of these elements, in the same method. Most of those were relaxed by a learned potential and then loosely by DFT, which in a few left the potential's cell as it was.", "A label such as Na1 counts that element's sites, in the structure's order.", "The formation energy is relative to bcc Na, double hcp Nd, rhombohedral Bi and trigonal Te.", "Our list of phases has no other structure of this formula, so none was compared.", "Nd is calculated as trivalent, with its 4f electrons held in the core, so their moment and levels are left out. Its PAW file is pslibrary's, regenerated with an added f projector that was set by agreement with VASP.", "Holding 4f in the core leaves false steps in formation energy from one lanthanide to the next. The energy above the hull mostly cancels these steps. A frozen 4f shell overstates the lanthanides' contraction. In our r²SCAN tests against measured cells, insulators' volumes were typically 2% too large with Pr or Nd and 1 to 2% too small with Dy to Tm, against 0.5% too large with Y, La or Lu.", "Without spin–orbit coupling, the gap in r²SCAN+rVV10 of a compound of Pb, Bi or Po can be far wider than the real one, as it is in PbTe and Bi₂Te₃.", "With spin–orbit coupling a gap in r²SCAN+rVV10 is usually too narrow, so it needn't be nearer the real one than the gap without.", "Its values with spin–orbit coupling are our DFT code's without it, plus the changes that VASP finds in r²SCAN, since our DFT code can't add it with our PAW files that hold 4f electrons in the core."], "values": {"formation_energy_eV_per_atom": -1.103, "energy_above_hull_meV_per_atom": 8, "band_gap_eV": 1.66, "gap_is_direct": false, "least_direct_gap_eV": 1.78, "density_g_per_cm3": 5.79, "volume_Å3_per_atom": 32.61, "magnetic_order_without_4f_moments": "none", "formation_energy_with_spin_orbit_eV_per_atom": -1.066, "band_gap_with_spin_orbit_eV": 1.08, "least_direct_gap_with_spin_orbit_eV": 1.17, "dimensions_of_bonding": 3, "is_polar": false, "nearest_neighbours_Å": {"Bi–Te": 3.14, "Nd–Te": 3.17, "Na–Te": 3.21}, "neighbours": {"Na1": "6 Te (4 at 3.24 and 2 at 3.25 Å) [NaTe₆ octahedron]", "Na2": "6 Te (2 at 3.21 and 4 at 3.22 Å) [NaTe₆ octahedron]", "Nd": "6 Te (4 at 3.17 and 2 at 3.18 Å) [NdTe₆ octahedron]", "Bi": "6 Te (2 at 3.14 and 4 at 3.15 Å) [BiTe₆ octahedron]", "Te1": "1 Bi at 3.14 Å, 2 Nd at 3.17 Å and 3 Na (2 at 3.22 and 1 at 3.25 Å)", "Te2": "2 Bi at 3.15 Å, 1 Nd at 3.18 Å and 3 Na (1 at 3.21 and 2 at 3.24 Å)"}, "lowest_mixture_of_other_formulas": [{"formula": "NaBiTe2", "space_group": "R-3m", "share_of_atoms": 0.5, "formation_energy_eV_per_atom": -0.643, "structure_is_from": "the Materials Project"}, {"formula": "NaNdTe2", "space_group": "R-3m", "share_of_atoms": 0.5, "formation_energy_eV_per_atom": -1.579, "structure_is_by_analogy": true}], "energy_above_that_mixture_meV_per_atom": 8}, "structure": {"cell": {"a": 7.8, "b": 4.489, "c": 7.888, "beta": 109.18}, "sites": [["Na", "1a", 0, 0, 0], ["Na", "1e", 0.5, 0.5, 0], ["Nd", "1f", 0, 0.5, 0.5], ["Bi", "1g", 0.5, 0, 0.5], ["Te", "2m", 0.2503, 0, 0.7421], ["Te", "2n", 0.2558, 0.5, 0.2583]], "relaxed_in": "r²SCAN+rVV10", "before_relaxation": {"source": "a calculated one from the Alexandria database", "space_group": "P2/m", "cell": {"a": 7.876, "b": 4.526, "c": 8.032, "beta": 108.93}, "sites": [["Na", "1a", 0, 0, 0], ["Na", "1e", 0.5, 0.5, 0], ["Nd", "1f", 0, 0.5, 0.5], ["Bi", "1g", 0.5, 0, 0.5], ["Te", "2m", 0.2483, 0, 0.738], ["Te", "2n", 0.2567, 0.5, 0.2621]]}}, "notes_on_the_results": {"notes": ["Through its 6 Te, Na1 shares edges with 6 Na, 4 Nd and 2 Bi, and corners with 6 Bi. Through its 6 Te, Na2 shares edges with 6 Na, 2 Nd and 4 Bi, and corners with 6 Nd. Through its 6 Te, Nd shares edges with 6 Na, 2 Nd and 4 Bi, and corners with 6 Na. Through its 6 Te, Bi shares edges with 6 Na, 4 Nd and 2 Bi, and corners with 6 Na.", "No moments survive from a start with parallel spins.", "The band gap is indirect, from the zone-boundary point k = (0, 0.5, 0) to the zone-boundary point k = (0.5, 0, 0). The least direct gap lies at the zone-boundary point k = (0, 0, 0.5). Here k is in the reciprocal axes of the conventional cell.", "In VASP's r²SCAN, the gap with spin–orbit coupling is 1.10 eV, against 1.69 eV without it. Its band edges weren't searched for again with spin–orbit coupling, so its gap with that may be too wide."], "on_the_method": {"known_error": "On compounds with a large volume per atom in our tests, it missed measured formation enthalpies by 0.06 eV per atom and volumes by 1.7% on average. Its competing phases and elements may have used any of our builds. Put on one zero, their energies agreed within 0.13 meV per atom in nine of ten, but about one magnetic run in fifty ended in another state."}}, "run_times": {"relaxation_and_ground_state": ["The learned potential PET-OMat, first guess at the structure, which DFT may not use (8 atoms): 6 s on 4 vCPUs (AMD EPYC).", "Our DFT code, r²SCAN+rVV10 single point, 2 runs (8 atoms): 13 s (32 k-points, spin-polarised) and 13 s (144 k-points) on 4 vCPUs (Intel Xeon).", "Our DFT code, r²SCAN+rVV10 relaxation (8 atoms, 32 k-points, 6 steps): 16 s on 4 vCPUs (Intel Xeon).", "Our DFT code, r²SCAN+rVV10 single point with band energies (8 atoms, 32 k-points, bands at 95 k-points): 7 s on 16 vCPUs (AMD EPYC).", "Our DFT code, r²SCAN+rVV10 single point with band energies (8 atoms, 32 k-points, bands at 34 k-points): 12 s on 4 vCPUs (Intel Xeon)."]}}